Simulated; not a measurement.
{"material": "amorphous C₆₅Si₃₅ at 2.079 g/cm³", "family": "covalent amorphous films", "design": {"base": "C", "second": "Si", "second_percent": 35, "third": null, "third_percent": 0, "fourth": null, "fourth_percent": 0, "packing": 76}, "nominal_atomic_percent": {"C": 65.0, "Si": 35.0}, "method": "Learned potentials (NEPs) cooled 6 melts of about 100 atoms (starting temperature 3400 to 4100 K) at 7.4 to 9 K/ps, at the design's density. Of several coolings of each, the amorphous one of lowest energy was annealed by the learned potential PET-MAD. The amorphous ones were 4 from NEP89. r²SCAN+rVV10 then relaxed each glass's atoms at 0 K. Springs hindered gas molecules from forming while it was hot, and where there is Si they also hinder any O from bonding to C or H. The density is an input. So fast a quench leaves far more dangling bonds than a real film has, and the composition may really crystallise or unmix. VASP then calculated the cells in r²SCAN+rVV10 at one k-point, without spin. A cell counts as relaxed if no force is over 0.15 eV/Å. A learned potential proposes how the ions follow a strain or a field, and directions in which it slides are pinned. That can leave one cell's modulus a fifth too high. The moduli are Voigt's averages, an upper bound. Neighbours are counted within 0.4 Å of the sum of their covalent radii but not across four-membered rings, and their means are over the atoms other than hydrogen. The mean bond length averages each kind of bond's median, and leaves out bonds to hydrogen. The formation energy is from the elements' crystals and molecules, whose runs had their own cutoff and k-meshes, with no correction. The electrons' responses are plain r²SCAN's. The spectrum is of independent electrons on a finer mesh, with the empty bands raised by HSE06's shift. The index is at 633 nm, from ε∞ in a finite field, with that spectrum's dispersion. A defect's absorption can pull a cell's index below √ε∞.", "check_against_measurements": {"summary": "Against measurements on deposited films, at their measured densities, this method's mean error, and its root-mean-square error in a change, were: Young's modulus 15% high and 31% (9 cases, and 4 with no value); index 31% high and 76% (10 cases, and 7 with no value); dielectric constant κ 4% low and 23% (13 cases, and 1 with no value). Over amorphous materials of all sorts, they were 1% high and 2% for 50 bond lengths, and 1% high and 13% for 53 coordination numbers. The index did no better than predicting no change. No formation energy or thermal conductivity was compared.", "properties": {"Young's modulus": {"bar": "missed, with an error in a change of 31%, against a bar of 22% and 143% for predicting no change", "least_change_taken_as_resolved": "37%"}, "dielectric constant κ": {"bar": "missed, with an error in a change of 23%, against a bar of 15% and 40% for predicting no change", "least_change_taken_as_resolved": "27%"}, "mean bond length": {"bar": "missed, with an error in a change of 2.7% among films, against a bar of 2% and 22% for predicting no change", "least_change_taken_as_resolved": "4%"}, "mean coordination number": {"bar": "missed, with an error in a change of 13% (15% among films), against a bar of 10% and 69% for predicting no change", "least_change_taken_as_resolved": "17%"}}, "failed": {"refractive index": "an error in a change of 76%, against a bar of 3.5% and 18% for predicting no change"}}, "density_g_per_cm3": {"mean": 2.079, "standard_error": 0.0, "cells": 4}, "youngs_modulus_gpa": {"mean": 152.535, "standard_error": 3.293, "cells": 4}, "mean_coordination": {"mean": 3.42, "standard_error": 0.022, "cells": 4}, "mean_bond_length_angstrom": {"mean": 1.807, "standard_error": 0.006, "cells": 4}, "formation_energy_ev_per_atom": {"mean": 0.483, "standard_error": 0.014, "cells": 4}, "pressure_gpa": {"mean": -4.141, "standard_error": 0.896, "cells": 4}, "reuss_lower_bound_on_youngs_modulus_gpa": 132.291, "neighbours": {"C": {"C": {"number": 1.769, "median_distance_angstrom": 1.424}, "Si": {"number": 1.404, "median_distance_angstrom": 1.905}}, "Si": {"C": {"number": 2.607, "median_distance_angstrom": 1.905}, "Si": {"number": 1.271, "median_distance_angstrom": 2.399}}}, "notes_on_the_results": {"remarks": ["2 of the 6 melts ended with crystallites or stacked layers, and are left out.", "Cell 1 gave no response to a field. Its ε∞ was very uneven or far too large, as a level in the gap can make it, and is left out.", "Cell 3 gave no response to a field. Its gap in r²SCAN is under 0.25 eV, which is too narrow for a finite field.", "The cells that count have small voids, as 3% of their volume lies over 2.5 Å from any atom.", "HSE06's highest filled and lowest empty levels at Γ, which may be a defect's, lie 0.30, 0.67 eV apart in the cells. It puts the six levels on each side of the gap 0.40 eV further apart, on average, than r²SCAN does."]}, "run_times": ["melt and quenches on learned NEPs in LAMMPS, and an anneal on PET-MAD-S 1.6, 6 runs (100 atoms): 4,876 to 5,081 s each on 4 vCPUs (AMD EPYC).", "r²SCAN+rVV10 relaxation in VASP, 4 runs (100 atoms): 535 to 723 s each on 16 vCPUs (AMD EPYC, Intel Xeon).", "r²SCAN response to a field in VASP (100 atoms): 1,869 s on 16 vCPUs (AMD EPYC).", "a step, with no result: 6,969 s on 16 vCPUs (AMD EPYC).", "r²SCAN+rVV10 force constants in VASP (100 atoms): 414 s on 16 vCPUs (Intel Xeon).", "r²SCAN+rVV10 elastic constants in VASP, 4 runs (100 atoms): 551 to 1,335 s each on 16 vCPUs (AMD EPYC, Intel Xeon).", "HSE06 levels in VASP, 2 runs (100 atoms): 83 to 173 s each on 16 vCPUs (AMD EPYC, Intel Xeon).", "r²SCAN optical spectrum in VASP, 2 runs (100 atoms): 510 to 551 s each on 16 vCPUs (AMD EPYC).", "r²SCAN response to a field in VASP, with no result: 69 s on 16 vCPUs (AMD EPYC)."]}